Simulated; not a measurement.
{"formula": "NdB6", "space_group": "Pm-3m", "property": "the elastic constants, and the bulk, shear and Young's moduli", "method": {"name": "small strains, starting from the crystal as relaxed in SCAN", "program": "VASP 6.6.1", "run_in": "SCAN", "as_run": ["VASP strained the relaxed crystal, in SCAN."], "in_general": "The cell is strained slightly along each independent direction, its atoms are relaxed, and the elastic constants are read from the stresses, in the ground state's own method and magnetic order. The moduli are Hill's means for a dense polycrystal at 0 K. They say how a perfect crystal gives at first, and nothing of when it yields or breaks. Our DFT code, VASP or ABINIT gives the forces and stresses, and our own scripts fit the constants to them. Outside our DFT code they also relax the atoms, and they correct VASP's stress for its cutoff.", "caveats": ["Our PAW files hold the 4f electrons of Nd in the core, as those of a trivalent ion, so its 4f moments and levels are left out unless a method treats that shell by name."]}, "notes": ["VASP strained the relaxed crystal, in SCAN."], "caution": "Some of these results are doubtful; see the notes after them.", "structure": {"cell": {"a": 4.118}, "sites": [["Nd", "1a", 0, 0, 0], ["B", "6f", 0.1997, 0.5, 0.5]], "relaxed_in": "SCAN", "starting_structure": "a measured one from the Crystallography Open Database"}, "values": {"bulk_modulus_in_GPa": 184, "shear_modulus_in_GPa": 118, "Young's_modulus_in_GPa": 292}, "notes_on_the_results": {"notes": ["Elastic constants in GPa (atoms relaxed under strains of about 2%): C₁₁ = 492, C₁₂ = 29.9, C₄₄ = 72.5.", "A polycrystal, by Hill's mean: bulk modulus 184 GPa, shear modulus 118 GPa, Young's modulus 292 GPa, Poisson's ratio 0.24. The crystal is so anisotropic that the mean is only a rough guide, since Reuss's and Voigt's bounds put the shear modulus between 100 and 136 GPa."]}, "run_times": {"this_calculation": ["The learned potential PET-OMat, finite-difference Hessian to precondition DFT's relaxation, 2 runs (7 atoms): 9 to 10 s each on 4 vCPUs (Intel Xeon).", "VASP, SCAN relaxation in a fixed cell for the elastic constants, 2 runs (7 atoms, 17×17×17 k-mesh, 3 steps): 4.1 to 5.5 min each on 16 vCPUs.", "Together these used 2.6 vCPU-hours."]}}